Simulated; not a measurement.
{"material": "amorphous Al₀.₅Si₀.₅O₀.₇N₀.₇ on Si", "family": "amorphous insulators on silicon, germanium and other cubic channels", "design": {"channel": "Si", "host": "Al", "guest": "Si", "share": 0.5, "nitrogen": 0.5}, "what": "one periodic stack of amorphous Al₀.₅Si₀.₅O₀.₇N₀.₇ and Si(001), with two interfaces", "formula": "Al30N48O49Si118", "method": "A stack is periodic, with two abrupt interfaces on Si(001), and has no native oxide, interlayer, hydrogen or fixed charge. The insulator has just enough extra anions to take the electrons of the faces' cut bonds. The insulator was melted and quenched between the faces by the learned potential PET-MAD, with every mass set to 25 u, under restraints that keep the channel whole, its back bonds free of anions, the anions apart and the film unpolarised. Then r²SCAN relaxed it for up to about eight steps at one k-point, with the channel's inner planes held, and lined up the two sides by the potentials at their atoms. The insulator's edges are medians over 6 cells of the glass alone, which PET-MAD quenched and r²SCAN relaxed. They are from PBE0 with 1/ε∞ of exact exchange, in one snapshot of PET-MAD's zero-point and 300 K vibrations. The channel's edges are HSE06's at r²SCAN's lattice, with the valence edge raised as spin–orbit coupling raises r²SCAN's. The code is our DFT code, but for the channel's lattice and spin–orbit shift and the glass's ε∞, which are VASP's.", "check_against_measurements": {"summary": "This method failed its check, against internal photoemission from one group on 12 channels and photoemission from seven groups on silicon. Between channels, a change in the insulator's conduction edge over the channel's valence edge was 0.68 eV off (root mean square), where 0.5 was allowed and predicting no change gives 0.70. A change of insulator was 0.69 eV off for electrons, against 0.64, and 0.87 for holes, against 0.92. Without silica, both were about twice as far off as predicting no change. Against internal photoemission, the conduction edges of insulators other than silica lay 0.5 eV too low on silicon, on average, and 0.5 eV too high on germanium. Barriers for holes were 0.7 eV too high on average, and Al₂O₃'s and HfO₂'s on silicon 0.9 to 2.3 eV too high. Nine of the alloy channels weren't compared, SiGe among them. The channel's gap, which the barrier for electrons subtracts, is unchecked, as are the density, the permittivity and the bonds.", "properties": {}}, "caveats": ["The potential feels no long-range field, and it sets where the ions near the interface end up, and so the interface's dipole. Melting eight pairs again in r²SCAN moved their mean barriers by up to 0.7 eV, and the standard errors leave that out.", "A stack has a gap if r²SCAN gives it over 0.3 eV at its one k-point. The others are averaged in, and the mean is unsound if they are the majority.", "By our own rule, a cell is partly crystallised if its cations' strongest Bragg peak is over half a perfect crystal's. Glassy ones have 0.15 to 0.4 of it, and some lie between.", "The hybrid's gaps of these glasses can miss those of real films by about 2 eV either way. Silica's is 9.9 eV against a measured 8.9 (Afanas'ev and Stesmans, 2000)."], "against_photoemission": "This very pair wasn't compared. In the check's Si₀.₅₇Hf₀.₄₃O₁.₂₆N₀.₄₉ on Si, the insulator's conduction edge over the channel's valence edge is 0.38 eV above one group's measured value, and the barrier for holes is 0.60 eV above one group's measured value. Nitrogen moves the valence edge, and this design may miss by another amount.", "this_stack": {"electron_barrier_ev": 1.575, "hole_barrier_ev": 3.164, "r2scan_gap_at_one_k_point_ev": 0.535}, "mean_of_all_stacks": {"electron_barrier_ev": 1.445, "hole_barrier_ev": 3.295, "percent_with_a_gap": 50.0}, "partly_crystallised": false, "strongest_bragg_peak_of_the_cations": 0.215, "mean_atom_of_the_channel_faces": {"bonds_to_insulator_anions": 1.875, "bonds_to_insulator_cations": 0.375, "bonds_along_the_face": 0.0, "share_with_under_four_bonds": 0.125}, "largest_force_left_ev_angstrom": 0.065, "quench_ps": 13.8, "structure_from_learned_potential": {"lattice_angstrom": [[10.88, 0.0, 0.0], [0.0, 10.88, 0.0], [0.0, 0.0, 32.296]], "sites_fractional": [["Si", 0.0334, 0.0106, 0.4271], ["Si", 0.2209, 0.2218, 0.4106], ["Si", 0.0054, 0.5273, 0.4249], ["Si", 0.2506, 0.7043, 0.4232], ["Si", 0.5362, 0.0271, 0.424], ["Si", 0.7225, 0.2461, 0.424], ["Si", 0.5175, 0.529, 0.419], ["Si", 0.7263, 0.7438, 0.4214], ["Si", 0.1116, 0.3809, 0.3808], ["Si", 0.3856, 0.123, 0.38], ["Si", 0.1409, 0.869, 0.3846], ["Si", 0.379, 0.6207, 0.3736], ["Si", 0.6232, 0.3801, 0.3788], ["Si", 0.8749, 0.1232, 0.3862], ["Si", 0.6289, 0.8856, 0.3774], ["Si", 0.8712, 0.6327, 0.38], ["Si", 0.9949, 0.245, 0.3391], ["Si", 0.2527, 0.9981, 0.3386], ["Si", 0.0047, 0.754, 0.3394], ["Si", 0.2464, 0.4949, 0.3365], ["Si", 0.5005, 0.2542, 0.3369], ["Si", 0.7582, 0.0051, 0.3375], ["Si", 0.5023, 0.7568, 0.3363], ["Si", 0.7527, 0.5021, 0.3374], ["Si", 0.125, 0.125, 0.2948], ["Si", 0.375, 0.375, 0.2948], ["Si", 0.125, 0.625, 0.2948], ["Si", 0.375, 0.875, 0.2948], ["Si", 0.625, 0.125, 0.2948], ["Si", 0.875, 0.375, 0.2948], ["Si", 0.625, 0.625, 0.2948], ["Si", 0.875, 0.875, 0.2948], ["Si", 0.0, 0.0, 0.2527], ["Si", 0.25, 0.25, 0.2527], ["Si", 0.0, 0.5, 0.2527], ["Si", 0.25, 0.75, 0.2527], ["Si", 0.5, 0.0, 0.2527], ["Si", 0.75, 0.25, 0.2527], ["Si", 0.5, 0.5, 0.2527], ["Si", 0.75, 0.75, 0.2527], ["Si", 0.125, 0.375, 0.2105], ["Si", 0.375, 0.125, 0.2105], ["Si", 0.125, 0.875, 0.2105], ["Si", 0.375, 0.625, 0.2105], ["Si", 0.625, 0.375, 0.2105], ["Si", 0.875, 0.125, 0.2105], ["Si", 0.625, 0.875, 0.2105], ["Si", 0.875, 0.625, 0.2105], ["Si", 0.0, 0.25, 0.1684], ["Si", 0.25, 0.0, 0.1684], ["Si", 0.0, 0.75, 0.1684], ["Si", 0.25, 0.5, 0.1684], ["Si", 0.5, 0.25, 0.1684], ["Si", 0.75, 0.0, 0.1684], ["Si", 0.5, 0.75, 0.1684], ["Si", 0.75, 0.5, 0.1684], ["Si", 0.125, 0.125, 0.1263], ["Si", 0.375, 0.375, 0.1263], ["Si", 0.125, 0.625, 0.1263], ["Si", 0.375, 0.875, 0.1263], ["Si", 0.625, 0.125, 0.1263], ["Si", 0.875, 0.375, 0.1263], ["Si", 0.625, 0.625, 0.1263], ["Si", 0.875, 0.875, 0.1263], ["Si", 0.0007, 0.9998, 0.0854], ["Si", 0.2554, 0.2506, 0.0805], ["Si", 0.0035, 0.4957, 0.085], ["Si", 0.2493, 0.7488, 0.0847], ["Si", 0.4977, 0.0039, 0.0818], ["Si", 0.7571, 0.245, 0.0853], ["Si", 0.5024, 0.499, 0.0836], ["Si", 0.7474, 0.7511, 0.0815], ["Si", 0.1283, 0.3797, 0.0386], ["Si", 0.3826, 0.1314, 0.0349], ["Si", 0.1237, 0.8767, 0.0443], ["Si", 0.382, 0.6298, 0.0411], ["Si", 0.6429, 0.3797, 0.0453], ["Si", 0.8772, 0.1168, 0.0418], ["Si", 0.6169, 0.8763, 0.0379], ["Si", 0.8826, 0.6202, 0.0434], ["Si", 0.993, 0.2516, 0.9999], ["Si", 0.2713, 0.9695, 0.9989], ["Si", 0.9989, 0.7459, 0.0008], ["Si", 0.2074, 0.5642, 0.0063], ["Si", 0.5383, 0.2585, 0.9992], ["Si", 0.7271, 0.0218, 0.9973], ["Si", 0.4818, 0.7628, 0.9935], ["Si", 0.7957, 0.4693, 0.0], ["O", 0.8808, 0.3585, 0.5401], ["O", 0.1453, 0.3958, 0.8294], ["N", 0.626, 0.148, 0.7088], ["O", 0.5509, 0.4659, 0.8904], ["Si", 0.9996, 0.7323, 0.5628], ["Al", 0.7035, 0.1757, 0.4982], ["O", 0.5305, 0.79, 0.5173], ["N", 0.7802, 0.7717, 0.8976], ["O", 0.8936, 0.8224, 0.5449], ["N", 0.255, 0.3809, 0.7528], ["N", 0.5696, 0.4191, 0.6696], ["O", 0.4284, 0.4735, 0.4581], ["Si", 0.187, 0.6701, 0.8625], ["Si", 0.1669, 0.7054, 0.6387], ["N", 0.5156, 0.3601, 0.9595], ["Si", 0.1774, 0.2993, 0.7901], ["Al", 0.2331, 0.2767, 0.7075], ["O", 0.9674, 0.418, 0.8986], ["O", 0.0971, 0.7386, 0.5211], ["N", 0.4234, 0.0781, 0.7576], ["N", 0.6133, 0.6386, 0.438], ["Si", 0.6654, 0.7811, 0.6443], ["Si", 0.3925, 0.4458, 0.7693], ["N", 0.1713, 0.9786, 0.9572], ["Al", 0.8192, 0.5889, 0.7109], ["Si", 0.8251, 0.4353, 0.4962], ["N", 0.9569, 0.5025, 0.4761], ["N", 0.8953, 0.3641, 0.98], ["N", 0.7117, 0.4528, 0.5949], ["Si", 0.564, 0.456, 0.7203], ["N", 0.1955, 0.9754, 0.8014], ["N", 0.2803, 0.2133, 0.8148], ["N", 0.7572, 0.1657, 0.6038], ["O", 0.5907, 0.0208, 0.5596], ["O", 0.2946, 0.9109, 0.5087], ["Al", 0.9293, 0.3126, 0.6662], ["Al", 0.6571, 0.6843, 0.4913], ["N", 0.9055, 0.6939, 0.7408], ["N", 0.5696, 0.6805, 0.9596], ["O", 0.5854, 0.1511, 0.8958], ["O", 0.667, 0.4389, 0.8206], ["N", 0.2229, 0.5654, 0.6232], ["Al", 0.0828, 0.1133, 0.6744], ["Al", 0.0534, 0.0048, 0.8483], ["Al", 0.2933, 0.4304, 0.8564], ["N", 0.3579, 0.8483, 0.9768], ["O", 0.9101, 0.2991, 0.8325], ["Al", 0.5744, 0.5156, 0.9456], ["N", 0.6389, 0.1492, 0.98], ["O", 0.8013, 0.055, 0.5067], ["O", 0.7924, 0.2451, 0.9139], ["Si", 0.5602, 0.519, 0.841], ["O", 0.7765, 0.003, 0.7502], ["Si", 0.0645, 0.9507, 0.6012], ["N", 0.5063, 0.3377, 0.7517], ["N", 0.8811, 0.1397, 0.6804], ["O", 0.4395, 0.8702, 0.5978], ["N", 0.7697, 0.7952, 0.4691], ["O", 0.1603, 0.3818, 0.5816], ["Al", 0.191, 0.3989, 0.6372], ["Si", 0.8129, 0.0508, 0.636], ["N", 0.8846, 0.7909, 0.9674], ["O", 0.1148, 0.7291, 0.765], ["Al", 0.1004, 0.043, 0.7578], ["N", 0.6923, 0.9493, 0.6491], ["Si", 0.4141, 0.8462, 0.6449], ["N", 0.6761, 0.7406, 0.5926], ["O", 0.7579, 0.8459, 0.8171], ["N", 0.4533, 0.5603, 0.7366], ["Si", 0.4702, 0.3313, 0.6382], ["Al", 0.4373, 0.7172, 0.7169], ["O", 0.0378, 0.9233, 0.7249], ["Si", 0.6819, 0.7893, 0.8579], ["O", 0.1734, 0.7792, 0.8957], ["N", 0.0968, 0.2958, 0.6726], ["Si", 0.7783, 0.136, 0.7247], ["O", 0.081, 0.7063, 0.6812], ["O", 0.2438, 0.5515, 0.8859], ["N", 0.2164, 0.0947, 0.7143], ["N", 0.5233, 0.7626, 0.67], ["O", 0.9097, 0.4997, 0.7972], ["O", 0.0513, 0.6233, 0.8407], ["Si", 0.7857, 0.3098, 0.5813], ["N", 0.1316, 0.6151, 0.4391], ["Si", 0.61, 0.1518, 0.5821], ["Al", 0.7721, 0.6059, 0.5703], ["Al", 0.7419, 0.6987, 0.9479], ["O", 0.1414, 0.0305, 0.634], ["O", 0.1483, 0.107, 0.8824], ["Al", 0.2437, 0.8136, 0.7847], ["N", 0.9256, 0.0481, 0.8116], ["N", 0.4172, 0.4777, 0.8206], ["N", 0.6222, 0.1387, 0.4465], ["Al", 0.5802, 0.4392, 0.5536], ["Si", 0.5239, 0.1886, 0.744], ["O", 0.8478, 0.4509, 0.6788], ["O", 0.7428, 0.5298, 0.9551], ["N", 0.9479, 0.5879, 0.5698], ["N", 0.0855, 0.7917, 0.6028], ["Si", 0.8644, 0.8849, 0.9235], ["O", 0.1336, 0.1247, 0.4356], ["Si", 0.7813, 0.9861, 0.8005], ["N", 0.5166, 0.1858, 0.6244], ["N", 0.1341, 0.6757, 0.9795], ["O", 0.421, 0.9847, 0.6741], ["O", 0.3488, 0.3031, 0.89], ["Si", 0.4085, 0.8391, 0.4887], ["O", 0.6037, 0.6642, 0.8455], ["O", 0.4673, 0.9327, 0.4555], ["Si", 0.3422, 0.9905, 0.7195], ["N", 0.7108, 0.5406, 0.5186], ["O", 0.443, 0.5392, 0.5362], ["Si", 0.559, 0.0377, 0.8571], ["Al", 0.1368, 0.904, 0.5132], ["Al", 0.7772, 0.4051, 0.7839], ["O", 0.7039, 0.4976, 0.7391], ["N", 0.3458, 0.7052, 0.4692], ["Si", 0.3316, 0.072, 0.8027], ["Al", 0.0016, 0.4285, 0.5744], ["Al", 0.5028, 0.3111, 0.9066], ["O", 0.2806, 0.7932, 0.6551], ["N", 0.9794, 0.9653, 0.8994], ["Al", 0.2937, 0.1656, 0.8684], ["N", 0.4093, 0.0527, 0.8486], ["O", 0.6629, 0.0665, 0.8211], ["Al", 0.8569, 0.9096, 0.4996], ["Al", 0.2127, 0.8072, 0.9463], ["O", 0.2748, 0.7193, 0.8258], ["O", 0.437, 0.4063, 0.5944], ["N", 0.7669, 0.9992, 0.9443], ["O", 0.3315, 0.3279, 0.6627], ["Si", 0.9255, 0.2032, 0.7952], ["N", 0.3432, 0.8427, 0.7391], ["N", 0.8098, 0.2471, 0.7611], ["Al", 0.7082, 0.4896, 0.6487], ["O", 0.739, 0.6534, 0.6668], ["N", 0.7694, 0.3154, 0.4686], ["O", 0.0891, 0.9912, 0.5543], ["Al", 0.5733, 0.8606, 0.5674], ["N", 0.6402, 0.2696, 0.546], ["Al", 0.0936, 0.5953, 0.4941], ["Al", 0.9867, 0.6412, 0.7886], ["Al", 0.9884, 0.4412, 0.8451], ["Si", 0.9198, 0.314, 0.9294], ["Si", 0.7034, 0.1379, 0.9316], ["Si", 0.0306, 0.7729, 0.7232], ["Si", 0.076, 0.0621, 0.9275], ["Al", 0.5671, 0.065, 0.6626], ["O", 0.0171, 0.9419, 0.4737], ["O", 0.9212, 0.3341, 0.6112], ["O", 0.5876, 0.9, 0.8723], ["N", 0.0632, 0.2105, 0.7704], ["O", 0.2324, 0.5244, 0.5168], ["N", 0.0221, 0.1988, 0.9488], ["Al", 0.297, 0.4952, 0.573], ["O", 0.9231, 0.9742, 0.6163], ["Si", 0.3652, 0.5629, 0.4927]]}, "structure_after_r2scan": {"lattice_angstrom": [[10.88, 0.0, 0.0], [0.0, 10.88, 0.0], [0.0, 0.0, 32.296]], "sites_fractional": [["Si", 0.029, 0.0098, 0.4264], ["Si", 0.2129, 0.2172, 0.407], ["Si", 0.0014, 0.5266, 0.4248], ["Si", 0.2444, 0.705, 0.4231], ["Si", 0.5315, 0.0263, 0.4233], ["Si", 0.7197, 0.2447, 0.4237], ["Si", 0.5126, 0.5284, 0.4187], ["Si", 0.7224, 0.7436, 0.4207], ["Si", 0.109, 0.3832, 0.3806], ["Si", 0.3833, 0.123, 0.3793], ["Si", 0.1371, 0.8687, 0.3847], ["Si", 0.375, 0.6224, 0.3741], ["Si", 0.6205, 0.3795, 0.3795], ["Si", 0.8714, 0.1225, 0.3865], ["Si", 0.626, 0.8857, 0.3776], ["Si", 0.8678, 0.6319, 0.3804], ["Si", 0.9939, 0.2425, 0.339], ["Si", 0.2501, 0.9965, 0.3382], ["Si", 0.0027, 0.7517, 0.3391], ["Si", 0.246, 0.495, 0.3361], ["Si", 0.5001, 0.254, 0.3365], ["Si", 0.7562, 0.0038, 0.3372], ["Si", 0.5011, 0.7558, 0.3361], ["Si", 0.7506, 0.5008, 0.3374], ["Si", 0.125, 0.125, 0.2948], ["Si", 0.375, 0.375, 0.2948], ["Si", 0.125, 0.625, 0.2948], ["Si", 0.375, 0.875, 0.2948], ["Si", 0.625, 0.125, 0.2948], ["Si", 0.875, 0.375, 0.2948], ["Si", 0.625, 0.625, 0.2948], ["Si", 0.875, 0.875, 0.2948], ["Si", 0.0, 0.0, 0.2527], ["Si", 0.25, 0.25, 0.2527], ["Si", 0.0, 0.5, 0.2527], ["Si", 0.25, 0.75, 0.2527], ["Si", 0.5, 0.0, 0.2527], ["Si", 0.75, 0.25, 0.2527], ["Si", 0.5, 0.5, 0.2527], ["Si", 0.75, 0.75, 0.2527], ["Si", 0.125, 0.375, 0.2105], ["Si", 0.375, 0.125, 0.2105], ["Si", 0.125, 0.875, 0.2105], ["Si", 0.375, 0.625, 0.2105], ["Si", 0.625, 0.375, 0.2105], ["Si", 0.875, 0.125, 0.2105], ["Si", 0.625, 0.875, 0.2105], ["Si", 0.875, 0.625, 0.2105], ["Si", 0.0, 0.25, 0.1684], ["Si", 0.25, 0.0, 0.1684], ["Si", 0.0, 0.75, 0.1684], ["Si", 0.25, 0.5, 0.1684], ["Si", 0.5, 0.25, 0.1684], ["Si", 0.75, 0.0, 0.1684], ["Si", 0.5, 0.75, 0.1684], ["Si", 0.75, 0.5, 0.1684], ["Si", 0.125, 0.125, 0.1263], ["Si", 0.375, 0.375, 0.1263], ["Si", 0.125, 0.625, 0.1263], ["Si", 0.375, 0.875, 0.1263], ["Si", 0.625, 0.125, 0.1263], ["Si", 0.875, 0.375, 0.1263], ["Si", 0.625, 0.625, 0.1263], ["Si", 0.875, 0.875, 0.1263], ["Si", 0.0003, 0.9997, 0.0852], ["Si", 0.2539, 0.2511, 0.0811], ["Si", 0.0021, 0.4959, 0.085], ["Si", 0.2466, 0.7496, 0.0844], ["Si", 0.4975, 0.0041, 0.0818], ["Si", 0.7561, 0.246, 0.0853], ["Si", 0.5013, 0.5003, 0.0839], ["Si", 0.7465, 0.7511, 0.0818], ["Si", 0.1266, 0.3789, 0.0387], ["Si", 0.38, 0.1321, 0.0352], ["Si", 0.1218, 0.8767, 0.0435], ["Si", 0.3819, 0.6316, 0.0413], ["Si", 0.6404, 0.3808, 0.0453], ["Si", 0.8758, 0.1168, 0.0416], ["Si", 0.6164, 0.8756, 0.0379], ["Si", 0.8795, 0.6196, 0.0434], ["Si", 0.9894, 0.2527, 0.0001], ["Si", 0.2683, 0.9711, 0.9986], ["Si", 0.9962, 0.7439, 0.0005], ["Si", 0.2075, 0.5643, 0.0064], ["Si", 0.5347, 0.2583, 0.0002], ["Si", 0.7245, 0.0225, 0.9979], ["Si", 0.4787, 0.7648, 0.9935], ["Si", 0.7913, 0.4694, 0.9999], ["O", 0.8718, 0.3592, 0.5402], ["O", 0.1352, 0.394, 0.8296], ["N", 0.616, 0.1458, 0.7086], ["O", 0.5421, 0.4661, 0.891], ["Si", 0.9916, 0.7312, 0.5623], ["Al", 0.6972, 0.1757, 0.4979], ["O", 0.5241, 0.7908, 0.517], ["N", 0.7729, 0.7718, 0.8978], ["O", 0.8857, 0.82, 0.5441], ["N", 0.2453, 0.3792, 0.753], ["N", 0.5604, 0.4181, 0.6696], ["O", 0.4233, 0.4739, 0.4582], ["Si", 0.1798, 0.6691, 0.863], ["Si", 0.157, 0.7055, 0.6388], ["N", 0.5092, 0.3596, 0.9603], ["Si", 0.1685, 0.298, 0.7904], ["Al", 0.2253, 0.2761, 0.7074], ["O", 0.9606, 0.4133, 0.8977], ["O", 0.0914, 0.7375, 0.5213], ["N", 0.4137, 0.0761, 0.7577], ["N", 0.6098, 0.6379, 0.4372], ["Si", 0.6547, 0.7806, 0.6442], ["Si", 0.3835, 0.4441, 0.7694], ["N", 0.1683, 0.9793, 0.9567], ["Al", 0.8074, 0.5878, 0.7118], ["Si", 0.8182, 0.436, 0.4958], ["N", 0.9511, 0.5019, 0.4759], ["N", 0.8904, 0.3634, 0.9801], ["N", 0.7021, 0.4542, 0.5946], ["Si", 0.5564, 0.4539, 0.7206], ["N", 0.187, 0.9753, 0.8015], ["N", 0.272, 0.2128, 0.8151], ["N", 0.7472, 0.1666, 0.6037], ["O", 0.581, 0.022, 0.5594], ["O", 0.2888, 0.9115, 0.5086], ["Al", 0.9192, 0.313, 0.6663], ["Al", 0.6519, 0.6849, 0.4904], ["N", 0.896, 0.6943, 0.7406], ["N", 0.5653, 0.6802, 0.9596], ["O", 0.5773, 0.1498, 0.8966], ["O", 0.6572, 0.4376, 0.8211], ["N", 0.2132, 0.5657, 0.6236], ["Al", 0.073, 0.1146, 0.6743], ["Al", 0.0447, 0.0062, 0.8484], ["Al", 0.285, 0.4285, 0.8565], ["N", 0.3562, 0.852, 0.9763], ["O", 0.8907, 0.3069, 0.829], ["Al", 0.5682, 0.515, 0.9467], ["N", 0.6357, 0.1494, 0.9806], ["O", 0.7952, 0.0552, 0.5071], ["O", 0.7857, 0.2441, 0.9137], ["Si", 0.5512, 0.5183, 0.8415], ["O", 0.766, 0.0015, 0.7506], ["Si", 0.0534, 0.9492, 0.601], ["N", 0.4964, 0.3355, 0.7515], ["N", 0.8718, 0.1382, 0.6799], ["O", 0.4328, 0.871, 0.5978], ["N", 0.7637, 0.796, 0.4686], ["O", 0.1512, 0.3817, 0.5819], ["Al", 0.1811, 0.3994, 0.6375], ["Si", 0.8032, 0.0508, 0.6354], ["N", 0.882, 0.7877, 0.9667], ["O", 0.1034, 0.7325, 0.7659], ["Al", 0.0936, 0.0427, 0.7575], ["N", 0.6826, 0.9492, 0.6489], ["Si", 0.4042, 0.8469, 0.6446], ["N", 0.6671, 0.741, 0.5927], ["O", 0.7469, 0.8454, 0.8172], ["N", 0.4442, 0.5578, 0.7364], ["Si", 0.4604, 0.332, 0.6381], ["Al", 0.4274, 0.7147, 0.7167], ["O", 0.027, 0.9245, 0.7255], ["Si", 0.6733, 0.7886, 0.8586], ["O", 0.1682, 0.7773, 0.8964], ["N", 0.0874, 0.2953, 0.6728], ["Si", 0.7679, 0.1335, 0.7242], ["O", 0.0744, 0.7073, 0.6821], ["O", 0.2354, 0.5493, 0.8858], ["N", 0.2075, 0.0947, 0.714], ["N", 0.5126, 0.7627, 0.6699], ["O", 0.9008, 0.5045, 0.7975], ["O", 0.0432, 0.6242, 0.8411], ["Si", 0.7757, 0.311, 0.5811], ["N", 0.1274, 0.6135, 0.4393], ["Si", 0.6001, 0.1529, 0.5819], ["Al", 0.764, 0.607, 0.57], ["Al", 0.737, 0.6976, 0.9483], ["O", 0.1277, 0.0297, 0.6342], ["O", 0.1395, 0.1085, 0.8821], ["Al", 0.2352, 0.813, 0.785], ["N", 0.9132, 0.0487, 0.8128], ["N", 0.4088, 0.4757, 0.8207], ["N", 0.6184, 0.1377, 0.4459], ["Al", 0.5735, 0.441, 0.5526], ["Si", 0.5154, 0.1866, 0.7444], ["O", 0.838, 0.4514, 0.6787], ["O", 0.7374, 0.5283, 0.9548], ["N", 0.9394, 0.5871, 0.5696], ["N", 0.074, 0.7905, 0.6032], ["Si", 0.8589, 0.8838, 0.9237], ["O", 0.1299, 0.1244, 0.4348], ["Si", 0.7705, 0.986, 0.801], ["N", 0.507, 0.1866, 0.6243], ["N", 0.1341, 0.6772, 0.98], ["O", 0.4114, 0.985, 0.674], ["O", 0.3416, 0.3022, 0.8901], ["Si", 0.4027, 0.8398, 0.4883], ["O", 0.5951, 0.664, 0.8458], ["O", 0.4612, 0.933, 0.455], ["Si", 0.3327, 0.9892, 0.7195], ["N", 0.7038, 0.5409, 0.5182], ["O", 0.438, 0.54, 0.5361], ["Si", 0.5505, 0.0373, 0.858], ["Al", 0.131, 0.9026, 0.5128], ["Al", 0.774, 0.3989, 0.7875], ["O", 0.6945, 0.4951, 0.7396], ["N", 0.3403, 0.7057, 0.4692], ["Si", 0.323, 0.0715, 0.8031], ["Al", 0.9926, 0.4274, 0.5743], ["Al", 0.4945, 0.3122, 0.9076], ["O", 0.2699, 0.7964, 0.654], ["N", 0.9736, 0.9642, 0.8993], ["Al", 0.286, 0.1652, 0.8689], ["N", 0.4014, 0.0529, 0.8488], ["O", 0.6522, 0.0663, 0.8214], ["Al", 0.8494, 0.9095, 0.4992], ["Al", 0.2115, 0.8083, 0.9465], ["O", 0.2665, 0.7179, 0.8258], ["O", 0.4255, 0.4066, 0.5945], ["N", 0.7627, 0.9987, 0.9446], ["O", 0.3219, 0.328, 0.6628], ["Si", 0.9142, 0.2012, 0.7948], ["N", 0.3336, 0.8413, 0.7389], ["N", 0.7999, 0.2443, 0.7603], ["Al", 0.6986, 0.4902, 0.6485], ["O", 0.7272, 0.6531, 0.6674], ["N", 0.7632, 0.3152, 0.4687], ["O", 0.0829, 0.988, 0.5543], ["Al", 0.5657, 0.8613, 0.5669], ["N", 0.6324, 0.2707, 0.546], ["Al", 0.0876, 0.5943, 0.4941], ["Al", 0.9766, 0.6441, 0.7889], ["Al", 0.9803, 0.4445, 0.8448], ["Si", 0.9134, 0.3121, 0.9297], ["Si", 0.6978, 0.1368, 0.9322], ["Si", 0.0202, 0.7737, 0.7235], ["Si", 0.0699, 0.061, 0.9277], ["Al", 0.5577, 0.065, 0.6621], ["O", 0.0117, 0.9425, 0.4732], ["O", 0.9107, 0.3347, 0.6114], ["O", 0.5789, 0.8993, 0.8728], ["N", 0.0542, 0.2075, 0.7716], ["O", 0.2273, 0.5246, 0.517], ["N", 0.0159, 0.1977, 0.9489], ["Al", 0.2874, 0.4942, 0.5733], ["O", 0.9105, 0.9736, 0.6143], ["Si", 0.3602, 0.5637, 0.4926]]}, "definitions": "The barrier for holes is the channel's valence edge less the insulator's, and that for electrons is the insulator's conduction edge less the channel's. By our own rule, the glass's valence edge passes over one filled level for every 20 anions, which in oxides usually puts it 0.2 to 0.7 eV under the highest, and with nitrogen can put it further. Its conduction edge passes over up to as many empty levels that are spread over fewer than ten atoms.", "run_times": ["r²SCAN and HSE06 on the channel's crystal in our DFT code (8 atoms): 26 s on 16 vCPUs (Intel Xeon).", "melt, quench and vibrations of the glass with PET-MAD, 6 runs (125 atoms): 3,149 to 3,242 s each on 4 vCPUs (AMD EPYC).", "r²SCAN relaxation of the glass in our DFT code, 6 runs (125 atoms): 119 to 479 s each on 16 vCPUs (AMD EPYC).", "levels of the glass in our DFT code, once with HSE06 and twice with dielectric-dependent PBE0, 6 runs (125 atoms): 176 to 347 s each on 16 vCPUs (AMD EPYC, Intel Xeon).", "melt and quench of the insulator on the channel with PET-MAD, 10 runs (245 atoms): 767 to 2,510 s each on 16 vCPUs (AMD EPYC, Intel Xeon).", "r²SCAN relaxation of the stack in our DFT code, 10 runs (245 atoms): 85 to 285 s each on 16 vCPUs (AMD EPYC, Intel Xeon)."]}